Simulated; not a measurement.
{"property": "core-level binding energies and their shifts (XPS)", "surface": "bare Ru(0001)", "species": "SiMe3(NC4H8) (trimethyl(pyrrolidino)silane), adsorbed whole. Its N is bonded to 1 Ru of the surface.", "structure_from": "r²SCAN+rVV10 in our DFT code relaxed it, after a search with a learned potential. It's the lowest structure found in which the adsorbate stays whole, and its reactions, which may lead lower, weren't searched for. In that functional it lies at -1.51 eV from the clean slab and the free adsorbate.", "series": ["Core levels after adsorption of trimethylsilyl compounds, Me3SiX, on bare Ru(0001), changing the group X", "Core levels after adsorption of SiMe3(NC4H8) on the close-packed faces of bare metals, changing the metal", "Core levels after adsorption of SiMe3(NC4H8) on the metals, nitrides and oxides that meet in selective deposition, changing the surface", "Core levels after adsorption of SiMe3(NC4H8) on Ru(0001), changing how the surface is ended"], "slab": "The slab was cut from the bulk crystal, with 4 atomic layers. The lowest 2 are held at the bulk's places. Here its cell has 64 Ru, Si, 7 C, 17 H and N in all, on 1.01 nm², which makes 0.99 of the added species per nm².", "definition": "A binding energy is the energy that takes one electron out of that atom's core shell, with the other electrons relaxed and the nuclei held, as in the main line of an X-ray photoelectron spectrum (XPS). It counts from the Fermi level. For a shift from a gas, the clean face's work function is added. A shift is this line less the other, so that a positive one is a higher binding energy. Its initial-state part is the change in the depth of the shell's Kohn–Sham level without a hole, and its final-state part is the rest, which is negative where the hole is better screened. Satellites, multiplets and vibrations are left out.", "method": "Plane-wave PAW DFT in VASP 6.6.1, in r²SCAN, RPBE and PBEsol, all on that one structure, with a cutoff of 450 eV, real-space projectors, Gaussian smearing of 0.15 eV, a shifted 3×3 mesh, and the Coulomb kernel cut off across the vacuum. The PAW files are Ru, Si_GW, C, H and N_GW. Each energy is the difference of two self-consistent total energies, with and without the hole (ΔSCF). The hole is spherical and has no spin, and the rest of the core is frozen. The runs have no spin. The electron goes to the Fermi level. Our own classical correction, for a charge and its mirror image with the calculated dipole, takes out the repulsion of the hole's periodic images. Charges are Bader's, from critic2, and count the hole's own. They're only a rough guide to a shift, since a hole makes its atom's basin swell, and the border between two atoms of one element moves easily. So a species' gain of Bader electrons overstates what the hole draws from the slab, most of all where its atom is bonded to the surface. A bond here is a distance within about 0.4 Å of the sum of two covalent radii.", "scale": "The calculation gives only differences, so each functional is made to match one measured line of each element, which no shift depends on: Si 2p3/2 at 107.1 eV in SiH4 gas (our estimate from the 107.3 eV that Ozaki et al., 2016 give for Si 2p, which we take for the doublet's centre); N 1s at 405.52 eV in NH3 gas (as given by Jana and Herbert, 2023); C 1s at 290.84 eV in CH4 gas (as given by Wang and Chong, 2025); Ru 3d5/2 at 280 eV from the Fermi level in ruthenium (as given by the X-Ray Data Booklet).", "known_errors": "Our lab check was on faces of metals, clean and with atoms or small molecules. r²SCAN missed 19 measured shifts of the substrate's own top atoms by 0.07 eV on average, or 20% of their mean size (RPBE by 0.06 eV and PBEsol by 0.06 eV), and by 0.1 at most, and had the right sign in 15 of the 15 of 0.2 eV or more. It missed 34 binding energies by 0.20 eV on average, or 0.05% (RPBE by 0.26 eV and PBEsol by 0.27 eV), and by 0.7 at most. In a change of those from one species or surface to another it missed by 0.29 eV, or 23% of the changes' mean size. That met our own marks. It had no case like this one, with such a species on this sort of substrate, so these values' errors may be larger. On the molecules by which we chose the PAW files, r²SCAN's shifts differed on average from those of all-electron PySCF, whose whole core relaxes, by 0.18 eV for Si (7%; 6 molecules; 0.11 eV in the final-state part alone), 0.04 eV for N (1%; 8 molecules; 0.02 eV in the final-state part alone), 0.05 eV for C (1%; 10 molecules; 0.03 eV in the final-state part alone) and 0.34 eV for Ru (5%; 3 molecules; 0.07 eV in the final-state part alone). In tests on Al, Cu or Ru, a line moved by 0.02 eV on average and 0.07 at most with the holes twice as far apart, at the same coverage (6 holes, in PBEsol); by 0.01 eV on average and 0.02 at most with a finer k-mesh (6 holes, in PBEsol); by 0.04 eV on average and 0.14 at most with a cutoff of 600 eV and exact projectors (6 holes, in r²SCAN). At the top of a tall species the holes' distance moved one by 0.11 eV. No thicker slab of a metal was tested. No shift of a surface species from a free molecule was checked against measurements, and such a one also has the error of the face's vacuum level. The lines are for this coverage, and include the field of the species in the other cells. In three PBEsol tests outside metals, a quarter of the coverage moved a line by 0.14 to 0.37 eV, or 14 to 27% of the species' change to the vacuum level. A line also depends on its structure: bonds 0.02 Å shorter moved one molecule's Hf 4f by 0.22 eV.", "substrate": {"about": "Its own lines are of a hole in a supercell of 96 atoms of the bulk crystal, at the slab's calculated lattice. The scales' crystals have lattices of their own, so even a pure metal's line can differ a little from the one that sets its scale.", "binding_energy_eV": {"Ru 3d5/2": {"r²SCAN": 279.99, "RPBE": 280.0, "PBEsol": 279.99}}, "clean_face's_work_function_eV": {"r²SCAN": 5.05, "RPBE": 4.87, "PBEsol": 5.17}, "work_function_with_the_species_in_r²SCAN_eV": 3.38}, "lines": [{"line": "Si 2p3/2", "atom": "Si1", "which_is": "Si in SiMe3(NC4H8), bonded to N and 3 C", "atoms_like_it_with_itself": 1, "bond_lengths_ang": {"N": [1.81], "C": [1.86, 1.86, 1.88]}, "height_over_the_clean_face's_outermost_heavy_atom_ang": 3.4, "doubt": "With a hole in every cell the work function is under 2 eV, so the species probably draws too many electrons. In one such test, putting the holes twice as far apart cut those by 30%, and the line by 0.11 eV.", "binding_energy_eV": {"r²SCAN": 101.11, "RPBE": 101.05, "PBEsol": 100.96}, "shifts": [{"from": "free SiMe3(NC4H8)'s Si bonded to N and 3 C", "eV": {"r²SCAN": 0.46, "RPBE": 0.29, "PBEsol": 0.43}, "initial-state_part_in_r²SCAN_eV": 2.27, "final-state_part_in_r²SCAN_eV": -1.81}], "in_r²SCAN": {"bader_charge_without_and_with_the_hole_e": [2.84, 2.07], "species'_gain_of_bader_electrons_with_the_hole": 0.45, "correction_for_the_hole's_images_already_included_eV": -0.09}}, {"line": "N 1s", "atom": "N2", "which_is": "N in SiMe3(NC4H8), bonded to 2 C and Si, and to Ru of the surface", "atoms_like_it_with_itself": 1, "bond_lengths_ang": {"C": [1.5, 1.51], "Si": [1.81], "surface Ru": [2.41]}, "height_over_the_clean_face's_outermost_heavy_atom_ang": 2.5, "binding_energy_eV": {"r²SCAN": 399.06, "RPBE": 399.06, "PBEsol": 399.14}, "shifts": [{"from": "free SiMe3(NC4H8)'s N bonded to 2 C and Si", "eV": {"r²SCAN": 0.78, "RPBE": 0.63, "PBEsol": 0.81}, "initial-state_part_in_r²SCAN_eV": 3.24, "final-state_part_in_r²SCAN_eV": -2.46}], "in_r²SCAN": {"bader_charge_without_and_with_the_hole_e": [-1.38, -1.27], "species'_gain_of_bader_electrons_with_the_hole": 0.46, "correction_for_the_hole's_images_already_included_eV": -0.04}}, {"line": "C 1s", "atom": "C3", "which_is": "C in SiMe3(NC4H8), bonded to 2 H, N and C", "atoms_like_it_with_itself": 2, "bond_lengths_ang": {"H": [1.1, 1.1], "N": [1.51], "C": [1.51]}, "height_over_the_clean_face's_outermost_heavy_atom_ang": 2.9, "binding_energy_eV": {"r²SCAN": 285.59, "RPBE": 285.53, "PBEsol": 285.49}, "shifts": [{"from": "free SiMe3(NC4H8)'s C bonded to 2 H, N and C", "eV": {"r²SCAN": -0.38, "RPBE": -0.54, "PBEsol": -0.38}, "initial-state_part_in_r²SCAN_eV": 2.07, "final-state_part_in_r²SCAN_eV": -2.45}], "in_r²SCAN": {"bader_charge_without_and_with_the_hole_e": [0.29, -0.76], "species'_gain_of_bader_electrons_with_the_hole": 0.47, "correction_for_the_hole's_images_already_included_eV": -0.04}}, {"line": "C 1s", "atom": "C4", "which_is": "C in SiMe3(NC4H8), bonded to 3 H and Si", "atoms_like_it_with_itself": 3, "bond_lengths_ang": {"H": [1.09, 1.09, 1.09], "Si": [1.88]}, "height_over_the_clean_face's_outermost_heavy_atom_ang": 5.2, "doubt": "With a hole in every cell the work function is under 2 eV, so the species probably draws too many electrons. In one such test, putting the holes twice as far apart cut those by 30%, and the line by 0.11 eV. The hole draws much of an electron from the slab, although it lies over 4 Å above the surface. That state may be weak in a spectrum, whose main line would then lie higher.", "binding_energy_eV": {"r²SCAN": 285.13, "RPBE": 285.04, "PBEsol": 284.99}, "shifts": [{"from": "free SiMe3(NC4H8)'s C bonded to 3 H and Si", "eV": {"r²SCAN": 0.6, "RPBE": 0.36, "PBEsol": 0.53}, "initial-state_part_in_r²SCAN_eV": 1.94, "final-state_part_in_r²SCAN_eV": -1.34}], "in_r²SCAN": {"bader_charge_without_and_with_the_hole_e": [-0.64, -1.4], "species'_gain_of_bader_electrons_with_the_hole": 0.57, "range_of_the_like_atoms'_initial-state_shifts_from_this_one_eV": [-0.1, 0.03], "correction_for_the_hole's_images_already_included_eV": -0.14}}, {"line": "C 1s", "atom": "C5", "which_is": "C in SiMe3(NC4H8), bonded to 2 H and 2 C", "atoms_like_it_with_itself": 2, "bond_lengths_ang": {"H": [1.09, 1.09], "C": [1.52, 1.52]}, "height_over_the_clean_face's_outermost_heavy_atom_ang": 3.7, "doubt": "With a hole in every cell the work function is under 2 eV, so the species probably draws too many electrons. In one such test, putting the holes twice as far apart cut those by 30%, and the line by 0.11 eV.", "binding_energy_eV": {"r²SCAN": 285.36, "RPBE": 285.34, "PBEsol": 285.27}, "shifts": [{"from": "free SiMe3(NC4H8)'s C bonded to 2 H and 2 C", "eV": {"r²SCAN": 0.0, "RPBE": -0.16, "PBEsol": -0.03}, "initial-state_part_in_r²SCAN_eV": 1.86, "final-state_part_in_r²SCAN_eV": -1.86}], "in_r²SCAN": {"bader_charge_without_and_with_the_hole_e": [0.01, -1.09], "species'_gain_of_bader_electrons_with_the_hole": 0.43, "correction_for_the_hole's_images_already_included_eV": -0.09}}, {"line": "Ru 3d5/2", "atom": "Ru6", "which_is": "surface Ru bonded to 9 Ru, and to N of the species", "atoms_like_it_with_itself": 1, "bond_lengths_ang": {"Ru": "2.64 to 2.75", "species N": [2.41]}, "height_over_the_clean_face's_outermost_heavy_atom_ang": 0.1, "binding_energy_eV": {"r²SCAN": 279.74, "RPBE": 279.74, "PBEsol": 279.78}, "shifts": [{"from": "the substrate's own line", "eV": {"r²SCAN": -0.25, "RPBE": -0.25, "PBEsol": -0.21}, "initial-state_part_in_r²SCAN_eV": -0.2, "final-state_part_in_r²SCAN_eV": -0.05}], "in_r²SCAN": {"bader_charge_without_and_with_the_hole_e": [0.07, -0.2], "correction_for_the_hole's_images_already_included_eV": 0.0}}], "agreement_of_the_functionals": {"shifts_whose_sign_they_agree_on": 5, "shifts_whose_sign_they_disagree_on": 0, "other_shifts_within_0.1_eV_of_zero_in_one_or_more": 1, "their_mean_span": "0.16 eV, or 39% of the shifts' mean size"}, "clean_face's_top_atoms'_binding_energies_in_r²SCAN_eV": ["Ru bonded to 9 Ru, 0.0 Å deep: 279.65", "Ru bonded to 12 Ru, 2.0 Å deep: 280.16"], "structure": {"about": "In Å, with z along the outward normal. The atoms with lines are numbered, and the rest of the species and the slab's nearest atoms follow.", "cell_ang": [[10.788, 0.0, 0.0], [-5.394, 9.343, 0.0], [0.0, 0.0, 23.0]], "atoms": ["Si1 0.00 0.00 0.00", "N2 -0.34 -1.52 -0.91", "C3 -1.72 -1.98 -0.49", "C4 0.13 -0.43 1.82", "C5 -0.21 -3.62 0.32", "Ru6 -0.22 -1.33 -3.31", "C 1.63 0.76 -0.45", "H 1.61 1.43 -1.33", "H 1.94 1.42 0.37", "H 2.44 0.04 -0.61", "C -1.44 1.16 -0.22", "H -2.03 0.95 -1.13", "H -2.15 1.08 0.61", "H -1.11 2.20 -0.29", "H 0.24 0.50 2.38", "H -0.75 -0.94 2.22", "H 1.00 -1.05 2.05", "C -1.61 -3.47 -0.27", "C 0.60 -2.62 -0.49", "H -0.21 -3.36 1.38", "H 0.19 -4.63 0.21", "H -1.67 -4.02 -1.23", "H -2.41 -3.86 0.36", "H -2.47 -1.70 -1.25", "H -2.03 -1.48 0.44", "H 1.47 -2.22 0.03", "H 1.01 -3.12 -1.39", "Ru 1.15 -3.68 -3.43", "Ru 1.15 1.01 -3.41", "Ru -1.57 -3.71 -3.43", "Ru -2.93 -1.34 -3.43", "Ru -1.57 1.02 -3.41", "Ru -1.54 -0.56 -5.46", "Ru -0.21 -2.88 -5.46", "Ru 1.14 -0.56 -5.46", "Ru 2.52 -1.34 -3.44", "Ru -2.91 -6.00 -3.43", "Ru -1.53 -8.34 -3.43", "Ru 1.13 -8.34 -3.43", "Ru -0.21 -6.02 -3.43", "Ru 5.19 -5.99 -3.43", "Ru 2.49 -6.00 -3.42", "Ru 6.52 -3.68 -3.43", "Ru 3.84 -3.67 -3.43"]}, "run_times": ["the ground state of a slab in VASP, in PBEsol and then RPBE and then r²SCAN (90 atoms): 1,233 s on 16 vCPUs (Intel Xeon).", "a core hole of a slab in VASP, in PBEsol and then RPBE and then r²SCAN, 6 runs (90 atoms): 1,465 to 2,804 s each on 16 vCPUs (AMD EPYC)."]}